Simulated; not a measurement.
{"material": "amorphous Sc₀.₉B₀.₁O₁.₅ on GaSb", "family": "amorphous insulators on silicon, germanium and other cubic channels", "design": {"channel": "GaSb", "host": "Sc", "guest": "B", "share": 0.1, "nitrogen": 0}, "what": "one periodic stack of amorphous Sc₀.₉B₀.₁O₁.₅ and GaSb(001), with two interfaces", "formula": "Ga48Sc59B7O111Sb40", "method": "A stack is periodic, with two abrupt interfaces on GaSb(001), and has no native oxide, interlayer, hydrogen or fixed charge. Both of the channel's faces end in Ga. The insulator has just enough extra anions to take the electrons of the faces' cut bonds. The insulator was melted and quenched between the faces by the learned potential PET-MAD, with every mass set to 25 u, under restraints that keep the channel whole, its back bonds free of anions, the anions apart and the film unpolarised. Then r²SCAN relaxed it for up to about eight steps at one k-point, with the channel's inner planes held, and lined up the two sides by the potentials at their atoms. The insulator's edges are medians over 6 cells of the glass alone, which PET-MAD quenched and r²SCAN relaxed. They are from PBE0 with 1/ε∞ of exact exchange, in one snapshot of PET-MAD's zero-point and 300 K vibrations. The channel's edges are HSE06's at r²SCAN's lattice, with the valence edge raised as spin–orbit coupling raises r²SCAN's. The code is our DFT code, but for the channel's lattice and spin–orbit shift and the glass's ε∞, which are VASP's.", "check_against_measurements": {"summary": "This method failed its check, against internal photoemission from one group on 12 channels and photoemission from seven groups on silicon. Between channels, a change in the insulator's conduction edge over the channel's valence edge was 0.68 eV off (root mean square), where 0.5 was allowed and predicting no change gives 0.70. A change of insulator was 0.69 eV off for electrons, against 0.64, and 0.87 for holes, against 0.92. Without silica, both were about twice as far off as predicting no change. Against internal photoemission, the conduction edges of insulators other than silica lay 0.5 eV too low on silicon, on average, and 0.5 eV too high on germanium. Barriers for holes were 0.7 eV too high on average, and Al₂O₃'s and HfO₂'s on silicon 0.9 to 2.3 eV too high. Nine of the alloy channels weren't compared, SiGe among them. The channel's gap, which the barrier for electrons subtracts, is unchecked, as are the density, the permittivity and the bonds.", "properties": {}}, "caveats": ["The potential feels no long-range field, and it sets where the ions near the interface end up, and so the interface's dipole. Melting eight pairs again in r²SCAN moved their mean barriers by up to 0.7 eV, and the standard errors leave that out.", "A stack has a gap if r²SCAN gives it over 0.3 eV at its one k-point. The others are averaged in, and the mean is unsound if they are the majority.", "By our own rule, a cell is partly crystallised if its cations' strongest Bragg peak is over half a perfect crystal's. Glassy ones have 0.15 to 0.4 of it, and some lie between.", "The hybrid's gaps of these glasses can miss those of real films by about 2 eV either way. Silica's is 9.9 eV against a measured 8.9 (Afanas'ev and Stesmans, 2000)."], "this_stack": {"electron_barrier_ev": 2.197, "hole_barrier_ev": 3.336, "r2scan_gap_at_one_k_point_ev": 1.076}, "mean_of_all_stacks": {"electron_barrier_ev": 2.213, "hole_barrier_ev": 3.32, "percent_with_a_gap": 100.0}, "partly_crystallised": false, "strongest_bragg_peak_of_the_cations": 0.182, "mean_atom_of_the_channel_faces": {"bonds_to_insulator_anions": 2.0, "bonds_to_insulator_cations": 0.25, "bonds_along_the_face": 0.0, "share_with_under_four_bonds": 0.0}, "largest_force_left_ev_angstrom": 0.068, "quench_ps": 14.4, "structure_from_learned_potential": {"lattice_angstrom": [[12.272, 0.0, 0.0], [0.0, 12.272, 0.0], [0.0, 0.0, 33.358]], "sites_fractional": [["Ga", 0.0075, 0.0211, 0.4595], ["Ga", 0.2238, 0.207, 0.4651], ["Ga", 0.016, 0.5184, 0.4565], ["Ga", 0.2247, 0.7304, 0.4509], ["Ga", 0.5501, 0.0525, 0.4733], ["Ga", 0.7312, 0.2565, 0.4674], ["Ga", 0.5314, 0.5437, 0.4545], ["Ga", 0.7354, 0.7612, 0.4619], ["Sb", 0.127, 0.3637, 0.4181], ["Sb", 0.3846, 0.1216, 0.4213], ["Sb", 0.1155, 0.8804, 0.4127], ["Sb", 0.3795, 0.6325, 0.4106], ["Sb", 0.6276, 0.3826, 0.4151], ["Sb", 0.868, 0.1373, 0.4175], ["Sb", 0.6263, 0.8989, 0.4175], ["Sb", 0.874, 0.6359, 0.4159], ["Ga", 0.0001, 0.2519, 0.3691], ["Ga", 0.2555, 0.0019, 0.3705], ["Ga", 0.999, 0.7494, 0.3674], ["Ga", 0.2497, 0.4951, 0.3698], ["Ga", 0.4991, 0.25, 0.3707], ["Ga", 0.7547, 0.0055, 0.3684], ["Ga", 0.5078, 0.7612, 0.3684], ["Ga", 0.7551, 0.5053, 0.3691], ["Sb", 0.125, 0.125, 0.3219], ["Sb", 0.375, 0.375, 0.3219], ["Sb", 0.125, 0.625, 0.3219], ["Sb", 0.375, 0.875, 0.3219], ["Sb", 0.625, 0.125, 0.3219], ["Sb", 0.875, 0.375, 0.3219], ["Sb", 0.625, 0.625, 0.3219], ["Sb", 0.875, 0.875, 0.3219], ["Ga", 0.0, 0.0, 0.2759], ["Ga", 0.25, 0.25, 0.2759], ["Ga", 0.0, 0.5, 0.2759], ["Ga", 0.25, 0.75, 0.2759], ["Ga", 0.5, 0.0, 0.2759], ["Ga", 0.75, 0.25, 0.2759], ["Ga", 0.5, 0.5, 0.2759], ["Ga", 0.75, 0.75, 0.2759], ["Sb", 0.125, 0.375, 0.2299], ["Sb", 0.375, 0.125, 0.2299], ["Sb", 0.125, 0.875, 0.2299], ["Sb", 0.375, 0.625, 0.2299], ["Sb", 0.625, 0.375, 0.2299], ["Sb", 0.875, 0.125, 0.2299], ["Sb", 0.625, 0.875, 0.2299], ["Sb", 0.875, 0.625, 0.2299], ["Ga", 0.0, 0.25, 0.1839], ["Ga", 0.25, 0.0, 0.1839], ["Ga", 0.0, 0.75, 0.1839], ["Ga", 0.25, 0.5, 0.1839], ["Ga", 0.5, 0.25, 0.1839], ["Ga", 0.75, 0.0, 0.1839], ["Ga", 0.5, 0.75, 0.1839], ["Ga", 0.75, 0.5, 0.1839], ["Sb", 0.125, 0.125, 0.138], ["Sb", 0.375, 0.375, 0.138], ["Sb", 0.125, 0.625, 0.138], ["Sb", 0.375, 0.875, 0.138], ["Sb", 0.625, 0.125, 0.138], ["Sb", 0.875, 0.375, 0.138], ["Sb", 0.625, 0.625, 0.138], ["Sb", 0.875, 0.875, 0.138], ["Ga", 0.0024, 0.999, 0.0904], ["Ga", 0.2467, 0.2526, 0.0897], ["Ga", 0.0015, 0.5015, 0.0867], ["Ga", 0.2503, 0.7493, 0.0899], ["Ga", 0.4985, 0.0016, 0.0892], ["Ga", 0.7555, 0.2476, 0.0924], ["Ga", 0.4987, 0.5015, 0.0938], ["Ga", 0.7491, 0.7503, 0.0906], ["Sb", 0.1409, 0.3794, 0.0356], ["Sb", 0.3613, 0.1204, 0.0423], ["Sb", 0.1226, 0.8707, 0.0416], ["Sb", 0.3832, 0.625, 0.0454], ["Sb", 0.6253, 0.3758, 0.0512], ["Sb", 0.8857, 0.1333, 0.0453], ["Sb", 0.6277, 0.8773, 0.0422], ["Sb", 0.873, 0.6346, 0.0408], ["Ga", 0.0341, 0.2274, 0.9928], ["Ga", 0.2123, 0.0161, 0.9924], ["Ga", 0.968, 0.7908, 0.9919], ["Ga", 0.3097, 0.4801, 0.9921], ["Ga", 0.4836, 0.2666, 0.0068], ["Ga", 0.7841, 0.9831, 0.0015], ["Ga", 0.5199, 0.7317, 0.9965], ["Ga", 0.7112, 0.5287, 0.0041], ["O", 0.0936, 0.1464, 0.6653], ["O", 0.2572, 0.7253, 0.9001], ["O", 0.9062, 0.9213, 0.9747], ["O", 0.6502, 0.6354, 0.4647], ["Sc", 0.6648, 0.6142, 0.5253], ["O", 0.8489, 0.8743, 0.6566], ["O", 0.0467, 0.2626, 0.7592], ["O", 0.2587, 0.7627, 0.6995], ["O", 0.2243, 0.8081, 0.6126], ["Sc", 0.1756, 0.0667, 0.5386], ["O", 0.4599, 0.3501, 0.5631], ["O", 0.0033, 0.7075, 0.9482], ["O", 0.2304, 0.0074, 0.6758], ["Sc", 0.7911, 0.868, 0.8026], ["O", 0.8524, 0.5727, 0.6186], ["Sc", 0.1494, 0.6085, 0.5221], ["Sc", 0.6005, 0.7664, 0.7003], ["O", 0.4713, 0.7692, 0.6625], ["Sc", 0.3656, 0.8676, 0.9156], ["Sc", 0.5469, 0.416, 0.8503], ["B", 0.7653, 0.3848, 0.543], ["Sc", 0.3316, 0.8652, 0.6535], ["O", 0.0414, 0.463, 0.5978], ["Sc", 0.4524, 0.2789, 0.7639], ["Sc", 0.0496, 0.7923, 0.7958], ["Sc", 0.6913, 0.5237, 0.6222], ["Sc", 0.7419, 0.217, 0.6252], ["Sc", 0.7755, 0.9574, 0.7064], ["O", 0.8375, 0.6686, 0.9085], ["Sc", 0.583, 0.225, 0.5559], ["Sc", 0.3455, 0.7887, 0.748], ["Sc", 0.9383, 0.0702, 0.8359], ["Sc", 0.5647, 0.9232, 0.8577], ["O", 0.5268, 0.5503, 0.8113], ["O", 0.1269, 0.6653, 0.8289], ["O", 0.5495, 0.1473, 0.7775], ["Sc", 0.9432, 0.5549, 0.5651], ["Sc", 0.6886, 0.5949, 0.9212], ["Sc", 0.8611, 0.635, 0.753], ["Sc", 0.3097, 0.9823, 0.8037], ["Sc", 0.096, 0.2206, 0.6059], ["Sc", 0.8065, 0.4155, 0.7063], ["O", 0.0273, 0.2308, 0.8367], ["O", 0.0527, 0.6813, 0.5663], ["Sc", 0.8452, 0.7129, 0.6651], ["Sc", 0.5568, 0.3763, 0.9352], ["Sc", 0.3491, 0.5113, 0.7976], ["O", 0.9285, 0.9973, 0.5082], ["Sc", 0.4006, 0.6269, 0.9095], ["O", 0.9599, 0.9271, 0.8017], ["O", 0.6234, 0.8895, 0.5927], ["O", 0.7827, 0.496, 0.5367], ["O", 0.0644, 0.966, 0.6398], ["O", 0.5436, 0.4854, 0.6506], ["O", 0.4685, 0.1285, 0.7017], ["O", 0.6065, 0.9313, 0.6984], ["Sc", 0.2818, 0.8152, 0.555], ["O", 0.2185, 0.1244, 0.592], ["Sc", 0.01, 0.3134, 0.8899], ["Sc", 0.5934, 0.4697, 0.7626], ["Sc", 0.5506, 0.3243, 0.6717], ["Sc", 0.1031, 0.5402, 0.7895], ["O", 0.7175, 0.3706, 0.6583], ["Sc", 0.3117, 0.0994, 0.718], ["O", 0.2421, 0.1059, 0.7769], ["O", 0.3743, 0.9537, 0.7422], ["Sc", 0.9907, 0.4996, 0.6537], ["O", 0.8787, 0.713, 0.8094], ["Sc", 0.9734, 0.2145, 0.7083], ["Sc", 0.6969, 0.2213, 0.7754], ["O", 0.5169, 0.7595, 0.7515], ["O", 0.4741, 0.9499, 0.8106], ["O", 0.4602, 0.1311, 0.5632], ["O", 0.1379, 0.6089, 0.4599], ["O", 0.132, 0.0884, 0.4768], ["O", 0.0693, 0.9196, 0.5526], ["O", 0.4392, 0.7505, 0.9506], ["Sc", 0.9219, 0.3113, 0.7973], ["Sc", 0.2092, 0.4829, 0.6078], ["Sc", 0.8842, 0.581, 0.8484], ["O", 0.7307, 0.0769, 0.6575], ["Sc", 0.6012, 0.0852, 0.9321], ["O", 0.8318, 0.2921, 0.7432], ["Sc", 0.0667, 0.8065, 0.6104], ["O", 0.6384, 0.6497, 0.9788], ["Sc", 0.2729, 0.7532, 0.8413], ["B", 0.4333, 0.4787, 0.6447], ["O", 0.271, 0.9838, 0.9427], ["Sc", 0.5441, 0.9953, 0.7553], ["Sc", 0.7137, 0.932, 0.5497], ["O", 0.6749, 0.3464, 0.8861], ["Sc", 0.9364, 0.0685, 0.9343], ["O", 0.2186, 0.547, 0.7461], ["O", 0.9037, 0.0672, 0.7011], ["O", 0.0029, 0.5889, 0.8927], ["O", 0.7182, 0.1234, 0.5683], ["O", 0.5565, 0.2214, 0.9603], ["Sc", 0.9039, 0.0238, 0.6405], ["O", 0.68, 0.6796, 0.6528], ["O", 0.7162, 0.9749, 0.7642], ["Sc", 0.5508, 0.7486, 0.6101], ["O", 0.3867, 0.3927, 0.6657], ["O", 0.2408, 0.1958, 0.8609], ["Sc", 0.5553, 0.0548, 0.6571], ["O", 0.5956, 0.3234, 0.729], ["O", 0.264, 0.2128, 0.5177], ["O", 0.3572, 0.6822, 0.7956], ["O", 0.2222, 0.3291, 0.6036], ["O", 0.8695, 0.3823, 0.866], ["O", 0.2665, 0.5305, 0.5517], ["O", 0.8295, 0.1775, 0.8077], ["O", 0.7321, 0.53, 0.746], ["Sc", 0.1738, 0.5687, 0.8974], ["O", 0.0974, 0.099, 0.9724], ["O", 0.2439, 0.7389, 0.5054], ["O", 0.1438, 0.4026, 0.8941], ["O", 0.2175, 0.8465, 0.7907], ["O", 0.039, 0.1672, 0.5522], ["O", 0.6522, 0.8054, 0.829], ["O", 0.7952, 0.9721, 0.8492], ["Sc", 0.4647, 0.9672, 0.5674], ["O", 0.025, 0.7014, 0.656], ["O", 0.4092, 0.3553, 0.8169], ["O", 0.0373, 0.6808, 0.7511], ["O", 0.3761, 0.5391, 0.6184], ["O", 0.4475, 0.3452, 0.8934], ["O", 0.8037, 0.3029, 0.5168], ["O", 0.9482, 0.3555, 0.6774], ["O", 0.7098, 0.4629, 0.9537], ["Sc", 0.1381, 0.6571, 0.7011], ["O", 0.737, 0.7728, 0.519], ["O", 0.3153, 0.5375, 0.862], ["O", 0.4452, 0.7703, 0.8648], ["O", 0.2764, 0.9377, 0.8627], ["Sc", 0.4331, 0.5066, 0.5587], ["O", 0.4317, 0.7924, 0.5723], ["O", 0.1591, 0.5101, 0.6692], ["O", 0.576, 0.9692, 0.5182], ["O", 0.2831, 0.5437, 0.9436], ["O", 0.0101, 0.5146, 0.5119], ["O", 0.5404, 0.539, 0.9047], ["O", 0.3113, 0.9636, 0.541], ["O", 0.5197, 0.5328, 0.5093], ["O", 0.0393, 0.0374, 0.888], ["Sc", 0.3327, 0.2372, 0.57], ["B", 0.7603, 0.4075, 0.873], ["O", 0.649, 0.0757, 0.8741], ["O", 0.5029, 0.9612, 0.9134], ["O", 0.8862, 0.9681, 0.5742], ["O", 0.8412, 0.1209, 0.8872], ["O", 0.7096, 0.3543, 0.5769], ["B", 0.1318, 0.0386, 0.6597], ["O", 0.6148, 0.1836, 0.4918], ["O", 0.4243, 0.4533, 0.746], ["B", 0.9459, 0.6588, 0.9186], ["O", 0.7428, 0.0502, 0.955], ["B", 0.967, 0.9552, 0.5448], ["O", 0.9442, 0.4948, 0.7971], ["Sc", 0.2001, 0.0592, 0.8926], ["Sc", 0.2837, 0.4219, 0.7124], ["Sc", 0.299, 0.3538, 0.8677], ["O", 0.5755, 0.2122, 0.6294], ["Sc", 0.1703, 0.243, 0.7989], ["O", 0.9027, 0.1808, 0.612], ["B", 0.7588, 0.0601, 0.8707], ["O", 0.7354, 0.5174, 0.8636], ["O", 0.8942, 0.564, 0.6988], ["Sc", 0.8802, 0.1504, 0.5523], ["O", 0.636, 0.355, 0.803], ["O", 0.7852, 0.766, 0.7245], ["Sc", 0.5213, 0.7147, 0.8116], ["O", 0.303, 0.2708, 0.7348], ["O", 0.4314, 0.3929, 0.9808], ["O", 0.9697, 0.2379, 0.9416], ["O", 0.4345, 0.9759, 0.629], ["O", 0.1989, 0.4085, 0.8086], ["O", 0.5936, 0.6021, 0.5803]]}, "structure_after_r2scan": {"lattice_angstrom": [[12.272, 0.0, 0.0], [0.0, 12.272, 0.0], [0.0, 0.0, 33.358]], "sites_fractional": [["Ga", 0.0007, 0.0209, 0.4591], ["Ga", 0.2185, 0.2055, 0.4654], ["Ga", 0.011, 0.5159, 0.4562], ["Ga", 0.2181, 0.7279, 0.4519], ["Ga", 0.5435, 0.0482, 0.4732], ["Ga", 0.7225, 0.2543, 0.4677], ["Ga", 0.5215, 0.5399, 0.4537], ["Ga", 0.7293, 0.7526, 0.4602], ["Sb", 0.1232, 0.3622, 0.4186], ["Sb", 0.3804, 0.1217, 0.4221], ["Sb", 0.1119, 0.8796, 0.4136], ["Sb", 0.3735, 0.6346, 0.4105], ["Sb", 0.6223, 0.3815, 0.4152], ["Sb", 0.8623, 0.1387, 0.4181], ["Sb", 0.6243, 0.8979, 0.4176], ["Sb", 0.8714, 0.6342, 0.4153], ["Ga", 0.998, 0.2506, 0.3691], ["Ga", 0.2541, 0.0005, 0.3709], ["Ga", 0.9982, 0.749, 0.3672], ["Ga", 0.2473, 0.4938, 0.3699], ["Ga", 0.4969, 0.2474, 0.3706], ["Ga", 0.7533, 0.0042, 0.3685], ["Ga", 0.5062, 0.7603, 0.3686], ["Ga", 0.7521, 0.5025, 0.369], ["Sb", 0.125, 0.125, 0.3219], ["Sb", 0.375, 0.375, 0.3219], ["Sb", 0.125, 0.625, 0.3219], ["Sb", 0.375, 0.875, 0.3219], ["Sb", 0.625, 0.125, 0.3219], ["Sb", 0.875, 0.375, 0.3219], ["Sb", 0.625, 0.625, 0.3219], ["Sb", 0.875, 0.875, 0.3219], ["Ga", 0.0, 0.0, 0.2759], ["Ga", 0.25, 0.25, 0.2759], ["Ga", 0.0, 0.5, 0.2759], ["Ga", 0.25, 0.75, 0.2759], ["Ga", 0.5, 0.0, 0.2759], ["Ga", 0.75, 0.25, 0.2759], ["Ga", 0.5, 0.5, 0.2759], ["Ga", 0.75, 0.75, 0.2759], ["Sb", 0.125, 0.375, 0.2299], ["Sb", 0.375, 0.125, 0.2299], ["Sb", 0.125, 0.875, 0.2299], ["Sb", 0.375, 0.625, 0.2299], ["Sb", 0.625, 0.375, 0.2299], ["Sb", 0.875, 0.125, 0.2299], ["Sb", 0.625, 0.875, 0.2299], ["Sb", 0.875, 0.625, 0.2299], ["Ga", 0.0, 0.25, 0.1839], ["Ga", 0.25, 0.0, 0.1839], ["Ga", 0.0, 0.75, 0.1839], ["Ga", 0.25, 0.5, 0.1839], ["Ga", 0.5, 0.25, 0.1839], ["Ga", 0.75, 0.0, 0.1839], ["Ga", 0.5, 0.75, 0.1839], ["Ga", 0.75, 0.5, 0.1839], ["Sb", 0.125, 0.125, 0.138], ["Sb", 0.375, 0.375, 0.138], ["Sb", 0.125, 0.625, 0.138], ["Sb", 0.375, 0.875, 0.138], ["Sb", 0.625, 0.125, 0.138], ["Sb", 0.875, 0.375, 0.138], ["Sb", 0.625, 0.625, 0.138], ["Sb", 0.875, 0.875, 0.138], ["Ga", 0.0043, 0.9964, 0.0906], ["Ga", 0.2463, 0.2514, 0.0898], ["Ga", 0.0018, 0.5006, 0.0868], ["Ga", 0.2509, 0.7475, 0.0899], ["Ga", 0.4992, 0.9993, 0.0895], ["Ga", 0.7566, 0.2464, 0.0927], ["Ga", 0.4992, 0.5001, 0.0942], ["Ga", 0.7488, 0.7489, 0.0907], ["Sb", 0.1364, 0.3745, 0.0355], ["Sb", 0.3586, 0.1144, 0.0432], ["Sb", 0.1196, 0.8641, 0.0416], ["Sb", 0.3803, 0.6189, 0.0455], ["Sb", 0.6229, 0.3706, 0.0515], ["Sb", 0.8838, 0.1275, 0.0453], ["Sb", 0.6242, 0.8719, 0.0417], ["Sb", 0.8691, 0.629, 0.0406], ["Ga", 0.0293, 0.2198, 0.9932], ["Ga", 0.2092, 0.0114, 0.9938], ["Ga", 0.9648, 0.7816, 0.9917], ["Ga", 0.3061, 0.4707, 0.9932], ["Ga", 0.4815, 0.2588, 0.0082], ["Ga", 0.7826, 0.9758, 0.0023], ["Ga", 0.5164, 0.7226, 0.9967], ["Ga", 0.7071, 0.5208, 0.0041], ["O", 0.0881, 0.1402, 0.6674], ["O", 0.2497, 0.713, 0.9006], ["O", 0.9036, 0.9132, 0.9752], ["O", 0.6422, 0.6293, 0.4639], ["Sc", 0.6528, 0.6093, 0.5245], ["O", 0.8375, 0.8636, 0.6563], ["O", 0.0378, 0.2536, 0.7586], ["O", 0.2506, 0.7576, 0.7005], ["O", 0.2095, 0.8042, 0.6141], ["Sc", 0.1664, 0.0641, 0.5381], ["O", 0.4496, 0.3448, 0.5641], ["O", 0.9977, 0.697, 0.9477], ["O", 0.2199, 0.9971, 0.6764], ["Sc", 0.7866, 0.8545, 0.8069], ["O", 0.8403, 0.5649, 0.6183], ["Sc", 0.1409, 0.6041, 0.5224], ["Sc", 0.5915, 0.761, 0.7008], ["O", 0.462, 0.764, 0.6644], ["Sc", 0.3541, 0.8548, 0.9181], ["Sc", 0.5371, 0.4049, 0.8511], ["B", 0.7545, 0.3837, 0.5432], ["Sc", 0.3217, 0.8582, 0.6533], ["O", 0.0328, 0.4617, 0.5978], ["Sc", 0.4443, 0.2678, 0.7635], ["Sc", 0.045, 0.7834, 0.795], ["Sc", 0.679, 0.5103, 0.621], ["Sc", 0.7336, 0.211, 0.6252], ["Sc", 0.7685, 0.9455, 0.7076], ["O", 0.8318, 0.6557, 0.9084], ["Sc", 0.5733, 0.22, 0.5568], ["Sc", 0.337, 0.7859, 0.7489], ["Sc", 0.9309, 0.0616, 0.8371], ["Sc", 0.5531, 0.906, 0.8619], ["O", 0.5177, 0.5394, 0.8115], ["O", 0.1205, 0.6583, 0.8279], ["O", 0.5431, 0.1308, 0.7731], ["Sc", 0.9339, 0.5525, 0.565], ["Sc", 0.6815, 0.584, 0.9214], ["Sc", 0.8507, 0.6258, 0.7525], ["Sc", 0.3026, 0.9777, 0.8058], ["Sc", 0.0863, 0.2115, 0.6069], ["Sc", 0.7953, 0.4053, 0.7061], ["O", 0.0196, 0.2212, 0.8361], ["O", 0.0421, 0.6793, 0.5666], ["Sc", 0.8316, 0.7011, 0.6646], ["Sc", 0.5509, 0.3647, 0.936], ["Sc", 0.3399, 0.5021, 0.7983], ["O", 0.9216, 0.9967, 0.5083], ["Sc", 0.3938, 0.6141, 0.9102], ["O", 0.9544, 0.9162, 0.8037], ["O", 0.6142, 0.874, 0.591], ["O", 0.7729, 0.4941, 0.5363], ["O", 0.0508, 0.9628, 0.6406], ["O", 0.5324, 0.4711, 0.6489], ["O", 0.4488, 0.1472, 0.696], ["O", 0.5978, 0.9283, 0.7002], ["Sc", 0.2658, 0.8139, 0.5562], ["O", 0.2089, 0.1168, 0.5924], ["Sc", 0.0024, 0.3017, 0.8899], ["Sc", 0.5848, 0.458, 0.7632], ["Sc", 0.534, 0.3096, 0.672], ["Sc", 0.0943, 0.532, 0.7894], ["O", 0.7069, 0.3612, 0.6584], ["Sc", 0.3021, 0.0933, 0.718], ["O", 0.2335, 0.0965, 0.7767], ["O", 0.3713, 0.9515, 0.743], ["Sc", 0.9808, 0.4919, 0.6539], ["O", 0.87, 0.7008, 0.8094], ["Sc", 0.9624, 0.2047, 0.7082], ["Sc", 0.6882, 0.2107, 0.7751], ["O", 0.5114, 0.765, 0.7539], ["O", 0.4647, 0.9407, 0.8147], ["O", 0.4517, 0.1245, 0.5632], ["O", 0.1335, 0.6047, 0.4602], ["O", 0.1254, 0.0876, 0.4763], ["O", 0.061, 0.9169, 0.5525], ["O", 0.4314, 0.7368, 0.9513], ["Sc", 0.9138, 0.3002, 0.797], ["Sc", 0.1997, 0.4757, 0.6082], ["Sc", 0.8765, 0.5679, 0.8486], ["O", 0.7207, 0.0692, 0.657], ["Sc", 0.5944, 0.0711, 0.9347], ["O", 0.8223, 0.2813, 0.743], ["Sc", 0.0526, 0.801, 0.6118], ["O", 0.6344, 0.6414, 0.9785], ["Sc", 0.265, 0.7459, 0.8421], ["B", 0.4219, 0.469, 0.6443], ["O", 0.2632, 0.9732, 0.9439], ["Sc", 0.543, 0.9692, 0.7605], ["Sc", 0.7044, 0.9171, 0.5481], ["O", 0.6662, 0.3349, 0.8862], ["Sc", 0.9249, 0.0623, 0.9352], ["O", 0.2111, 0.5404, 0.7463], ["O", 0.8931, 0.056, 0.701], ["O", 0.9974, 0.5775, 0.8922], ["O", 0.7118, 0.1248, 0.569], ["O", 0.5514, 0.21, 0.9613], ["Sc", 0.8867, 0.0144, 0.6398], ["O", 0.6662, 0.6697, 0.653], ["O", 0.7134, 0.9538, 0.7665], ["Sc", 0.5382, 0.7383, 0.611], ["O", 0.3732, 0.3856, 0.6659], ["O", 0.2338, 0.1822, 0.8608], ["Sc", 0.5444, 0.0526, 0.6585], ["O", 0.588, 0.3153, 0.7289], ["O", 0.2559, 0.2085, 0.5186], ["O", 0.3506, 0.675, 0.7959], ["O", 0.2102, 0.3217, 0.604], ["O", 0.8609, 0.3709, 0.8662], ["O", 0.2564, 0.524, 0.5522], ["O", 0.8209, 0.1661, 0.8074], ["O", 0.7238, 0.5191, 0.747], ["Sc", 0.1677, 0.5556, 0.8985], ["O", 0.0985, 0.0961, 0.9726], ["O", 0.2345, 0.7354, 0.5067], ["O", 0.137, 0.3897, 0.8941], ["O", 0.2126, 0.8406, 0.7909], ["O", 0.0302, 0.1647, 0.5525], ["O", 0.6436, 0.7941, 0.8316], ["O", 0.7932, 0.9601, 0.8525], ["Sc", 0.4551, 0.9602, 0.5676], ["O", 0.0147, 0.6924, 0.6565], ["O", 0.3995, 0.3433, 0.8172], ["O", 0.0283, 0.6719, 0.7506], ["O", 0.3656, 0.5327, 0.6187], ["O", 0.4393, 0.3344, 0.8941], ["O", 0.7926, 0.3006, 0.5177], ["O", 0.9377, 0.3465, 0.6773], ["O", 0.7027, 0.4527, 0.9538], ["Sc", 0.1303, 0.6501, 0.7011], ["O", 0.7278, 0.7664, 0.5177], ["O", 0.3084, 0.5259, 0.8623], ["O", 0.4377, 0.7593, 0.866], ["O", 0.2662, 0.9261, 0.864], ["Sc", 0.4231, 0.5012, 0.5586], ["O", 0.4141, 0.7886, 0.5761], ["O", 0.1485, 0.5025, 0.6697], ["O", 0.5679, 0.9642, 0.5184], ["O", 0.2774, 0.5307, 0.9441], ["O", 0.0007, 0.5136, 0.5117], ["O", 0.5339, 0.527, 0.9047], ["O", 0.3023, 0.9599, 0.5413], ["O", 0.5085, 0.5295, 0.5087], ["O", 0.03, 0.0328, 0.8891], ["Sc", 0.3235, 0.2305, 0.5712], ["B", 0.7517, 0.3959, 0.8732], ["O", 0.6414, 0.0573, 0.8766], ["O", 0.4946, 0.9469, 0.9172], ["O", 0.8756, 0.9585, 0.5734], ["O", 0.8315, 0.115, 0.8877], ["O", 0.6984, 0.3562, 0.5774], ["B", 0.1212, 0.0314, 0.661], ["O", 0.6079, 0.179, 0.4919], ["O", 0.4154, 0.4421, 0.7465], ["B", 0.9405, 0.6473, 0.9183], ["O", 0.7409, 0.0407, 0.9551], ["B", 0.9584, 0.9507, 0.5445], ["O", 0.937, 0.4829, 0.7976], ["Sc", 0.1908, 0.0495, 0.8945], ["Sc", 0.2737, 0.4137, 0.7134], ["Sc", 0.2914, 0.3403, 0.8681], ["O", 0.5673, 0.2047, 0.6278], ["Sc", 0.1636, 0.2359, 0.7971], ["O", 0.8946, 0.1712, 0.6123], ["B", 0.7517, 0.048, 0.8729], ["O", 0.727, 0.5055, 0.8635], ["O", 0.8824, 0.5548, 0.6984], ["Sc", 0.8714, 0.1457, 0.5516], ["O", 0.6236, 0.341, 0.8032], ["O", 0.7739, 0.754, 0.7229], ["Sc", 0.5128, 0.7041, 0.8129], ["O", 0.2887, 0.2647, 0.738], ["O", 0.4278, 0.384, 0.9818], ["O", 0.9635, 0.2296, 0.9421], ["O", 0.4285, 0.9703, 0.63], ["O", 0.1906, 0.4016, 0.8085], ["O", 0.5809, 0.5947, 0.5797]]}, "definitions": "The barrier for holes is the channel's valence edge less the insulator's, and that for electrons is the insulator's conduction edge less the channel's. By our own rule, the glass's valence edge passes over one filled level for every 20 anions, which in oxides usually puts it 0.2 to 0.7 eV under the highest, and with nitrogen can put it further. Its conduction edge passes over up to as many empty levels that are spread over fewer than ten atoms.", "run_times": ["r²SCAN and HSE06 on the channel's crystal in our DFT code (8 atoms): 64 s on 16 vCPUs (AMD EPYC).", "melt, quench and vibrations of the glass with PET-MAD, 6 runs (105 atoms): 1,580 to 1,895 s each on 4 vCPUs (AMD EPYC).", "r²SCAN relaxation of the glass in our DFT code, 6 runs (105 atoms): 182 to 604 s each on 16 vCPUs (AMD EPYC, Intel Xeon).", "levels of the glass in our DFT code, once with HSE06 and twice with dielectric-dependent PBE0, 6 runs (105 atoms): 257 to 541 s each on 16 vCPUs (AMD EPYC, Intel Xeon).", "melt and quench of the insulator on the channel with PET-MAD, 10 runs (265 atoms): 1,085 to 3,326 s each on 16 vCPUs (AMD EPYC, Intel Xeon).", "r²SCAN relaxation of the stack in our DFT code, 10 runs (265 atoms): 311 to 919 s each on 16 vCPUs (AMD EPYC, Intel Xeon)."]}